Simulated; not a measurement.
{"formula": "AgBi4F13", "space_group": "I-4", "property": "point defect", "of": {"defect": "Zr on Bi's site"}, "method": {"name": "r²SCAN supercell at one k-point, searched from several starting structures in PBEsol, relaxed in VASP, given its energies by single points in our DFT code, corrected for its size, and set against HSE06's band edges", "program": "VASP 6.6.1 for the supercells' structures, with our DFT code for their energies, our DFT code for the band edges and the permittivity, and pydefect 0.10.1 for the correction", "known_error": "Twenty donors' levels were 0.15 eV from measured ones on average, but the seven deeper than 0.1 eV were 0.4 off and the worst 1.4; formation energies were 0.5 eV off for Schottky and Frenkel pairs, nearly all in halides, and a like calculation of neutral oxygen vacancies was 0.8 eV off. All those tests but the oxygen vacancies' had VASP's energies for the supercells, and not our DFT code's. The cells weren't relaxed again in our DFT code, which would usually change the energies only slightly. A capture's relaxation and emission peak are more sensitive to that."}, "notes": ["Charges from +1 to −1 were calculated, in a supercell of 72 atoms whose images lie 10.9 Å apart. There, at one mean-value k-point, away from Γ, VASP relaxed twelve defect structures with PBEsol, and then, with r²SCAN, the best at each charge that the defect held. A relaxation stops, often at its first step in the second functional, once it is predicted to gain under 4 meV more in the first or 8 meV in the second, and that gain is counted. One that runs out of steps may have up to 50 meV left. The size correction (after Kumagai and Oba) uses a static permittivity of 20 to 36 by axis.", "The remaining notes are on the crystal's structure and ground state.", "r²SCAN puts Cu's and Ag's filled d levels too high, so such a compound's gap is typically 1 to 2 eV too narrow, and can close.", "With spin–orbit coupling a gap in r²SCAN is usually too narrow, so it needn't be nearer the real one than the gap without."], "caution": "Some of these results are doubtful; see the notes after them.", "structure": {"cell": {"a": 9.093, "c": 6.043}, "sites": [["Ag", "2a", 0, 0, 0], ["Bi", "8g", 0.0618, 0.2976, 0.5095], ["F", "2c", 0, 0.5, 0.25], ["F", "8g", 0.0665, 0.3588, 0.8935], ["F", "8g", 0.0834, 0.8588, 0.6871], ["F", "8g", 0.1204, 0.7704, 0.2765]], "relaxed_in": "r²SCAN", "starting_structure": "a guess, made by putting other elements into another crystal's structure, and relaxing or resizing it with learned potentials"}, "values": {"host_band_gap_eV": 5.66, "stable_charges": [1, 0, -1], "transition_levels": [{"charges": "+1/0", "above_valence_band_eV": 4.13, "below_conduction_band_eV": 1.54, "kind": "electron localised at the defect"}, {"charges": "0/-1", "above_valence_band_eV": null, "below_conduction_band_eV": null}], "formation_energy_with_fermi_level_at_valence_band_top_eV": {"+1": -1.67, "0": 2.46, "-1": 6.87}, "formation_energy_with_fermi_level_in_mid_gap_eV": 1.16, "growth_for_these_energies": {"favours_the_defect": "most", "chemical_potentials_from_elements_at_0_K_eV": {"Zr": -10.25, "Bi": -2.95}, "in_equilibrium_with": ["solid BiF₃ from the Materials Project", "solid Ag₂F from the Materials Project", "solid Ag₇Zr₆F₃₁ from the Materials Project"]}, "unpaired_electrons": {"+1": 0, "0": 1, "-1": 0}, "capture_of_a_carrier": {"charge_before": 0, "captures": "hole", "zero_phonon_line_eV": 4.13, "relaxation_energy_eV": 2.06, "mean_phonon_energy_meV": 31, "huang_rhys_factor": 67.4, "classical_barrier_to_nonradiative_capture_eV": 0.52, "emission_peak_if_radiative_eV": 2.07, "emission_width_at_300_K_eV": 0.81}}, "ground_state": {"method": "r²SCAN", "program": "our DFT code", "energy_above_hull_meV_per_atom": 0, "magnetic_order": "none"}, "notes_on_the_results": {"notes": ["Aligned by the mean electrostatic potential, HSE06's valence-band top lies 1.07 eV below r²SCAN's, and its conduction-band bottom 0.41 eV above r²SCAN's, whose gap is 4.19 eV with the supercell's settings. These values leave out spin–orbit coupling, which narrows the ground state's gap by 0.84 eV. Unless it is said below, a deep level stays put while those edges move, so its depth changes by that edge's shift.", "The formation energies and levels are from single points in our DFT code with r²SCAN, at the same k-point, on the structures that VASP relaxed: the perfect cell's and the defect's at charges of +1, 0 and −1, and also as the trapped electron distorts it. The elements' energies are our DFT code's too, as the chemical potentials are. The structures, the spins, the orbitals that decide which states count and the relaxation that follows a capture are VASP's. So are r²SCAN's own gap and band edges above, and the energy by which the perfect crystal traps a carrier, which therefore compares only roughly with the energies here.", "At the level (+1/0) the electron is localised on a single Bi (one with 7 F neighbours). Its energy is taken from the orbital that it fills, in the distorted cell with that orbital empty, since r²SCAN would spread it out, and moves with the conduction-band bottom from r²SCAN to HSE06. The level (0/−1) isn't settled, since if the localised electron comes out too deep, it comes out too near the conduction band. The crossing (+1/−1) doesn't depend on that, and lies 4.27 eV above the valence-band top.", "At a charge of +1, it has 9 F at 2.12 to 2.36 Å, where Bi had 9 F at 2.22 to 2.67 Å. At a charge of −1, it has 8 F at 2.06 to 2.24 Å, where Bi had 9 F at 2.22 to 2.67 Å (of which 1 F is now 4.58 Å away), and lies 0.3 Å off the site, and one F atom has moved 2.6 Å off its site. At a charge of 0 the defect has the localised electron. 74% of its orbital is on one Bi. The Bi's 7 bonds to F, of 2.24 to 2.51 Å, change by between −0.12 and +0.55 Å. The Bi moves 0.28 Å relative to those neighbours.", "At a charge of 0 the defect can capture a hole from the valence-band top, which frees 4.13 eV. The atoms then move, by 7.7 amu^½ Å in mass-weighted distance, and give 2.06 eV to phonons, so the emission peaks at 2.07 eV. Of that relaxation, 0.50 eV is the correction for the cell's size, mostly for the ions' polarisation beyond it. The motion and its forces are only those within the cell. By the forces that set off that motion, the phonons' mean energy is 31 meV, and so the Huang–Rhys factor is 67. That makes the band 0.59 eV wide at half its height in the cold, and 0.81 eV at 300 K. The two states' parabolas cross 0.52 eV up, which is the classical barrier to capture without light. Any error in HSE06's gap passes into these energies. Stiff modes rule the phonons' mean energy, so the Huang–Rhys factor is a lower bound. This isn't the light of a transition within Zr's own d or f shells, which wasn't calculated. The hole is taken from its band's edge, though by this method it first traps itself in this crystal, by 1.34 eV, which would lower the zero-phonon line by as much. In our tests in GaN, this method's emission peaks were 0.15 to 0.9 eV too low.", "At a charge of −1 at least one starting structure didn't settle, or rearranged the whole cell, and is left out. Where Zr has a partly filled d or f shell, its levels are less sure, since r²SCAN misplaces such a shell.", "By this method an electron also traps itself in the perfect crystal, by 1.21 eV, so no more than the rest of its depth binds it to the defect.", "These numbers aren't settled, and are only for information. Counted from the valence-band top, the runs put the level (0/−1) at 4.41 eV.", "F₂ is taken as no richer than at 1000 K and 1 bar, and all else is at 0 K. With the Fermi level less than 1.67 eV above the valence-band top its energy is below zero, so it would form until it had pushed the Fermi level back.", "The charge 0 is stable by only 0.14 eV, which is within this method's error, so it may not be stable at all. Each charge's spin was chosen at a k-point that splits degenerate levels, and in PBEsol unless another came close there, so a higher one may be the true one. Only the nearest neighbours are listed, so longer bonds may be left out. In such a compound of Bi, HSE06's gap may be too wide as well as too narrow, and the levels' depths err with it. The edges' error also passes into the formation energies of charged states, and of those with a shallow or localised carrier."]}, "run_times": {"this_property": ["Our DFT code, r²SCAN single point, 6 runs: from 11 s (18 atoms, 45 k-points) to 2.4 min (72 atoms, 1 k-point, spin-polarised) on 4 vCPUs, summing to 7.7 min.", "Our DFT code, HSE06 single point with band energies (18 atoms, 3×3×3 k-mesh, bands at 3 k-points): 54 s on 16 vCPUs (AMD EPYC).", "Our DFT code, r²SCAN single point with band energies (18 atoms, 5×5×5 k-mesh, bands at 4 k-points): 29 s on 4 vCPUs (Intel Xeon).", "Our DFT code, r²SCAN DFPT Γ-point phonons, permittivity and Born charges with their ground state (18 atoms, 45 k-points, further k-points of its own for the field's response): 49 s on 16 vCPUs (AMD EPYC).", "pydefect, finite-size charge corrections, 21 runs: 2 to 3 s each on 4 vCPUs, summing to 51 s.", "Our DFT code, r²SCAN single point with band energies (18 atoms, 5×5×5 k-mesh, bands at 14 k-points): 63 s on 4 vCPUs (Intel Xeon).", "Its runs, timed or not, include those on the perfect crystal, and any on an element, but not those behind its hull of competing phases."]}}